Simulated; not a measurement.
{"property": "formation energy and charge levels of a defect in a 2D semiconductor or insulator", "host": "monolayer PdSe₂ (pentagonal)", "formula": "PdSe2", "defect": "W on a site of Pd beside an adatom of H", "symbol": "W_Pd–H_ad", "series": ["Atoms on a site of Pd, beside an adatom of H, in monolayer PdSe₂, with what is put in changing", "Monolayers with W on the site of a cation beside H as an adatom, with the host changing"], "method": "Plane-wave PAW DFT in our DFT code, on a free-standing monolayer that repeats only in its plane, with no symmetry and no vibrations. r²SCAN+rVV10 made 152 rough relaxations in a cell of 48 sites at one k-point, from different sites, remade bonds, random moves and net spins, and from the lowest neutral shapes among 120 relaxations in a learned potential. The search had no starts from the learned potential PET-MAD. In 3,051 other cases its starts gave a neutral form over 0.1 eV (4% of a typical gap) below the other first starts' in 1.0%, and such a form of another defect in 2.4%. That test covered only neutral states. r²SCAN+rVV10 relaxed the lowest few at each charge in the main cell of 72 sites at Γ, and HSE06, which has no dispersion here, relaxed the lowest few of those, and each charge's shape at the next. r²SCAN+rVV10 also tried HSE06's lowest. rev-vdW-DF2 relaxed only r²SCAN+rVV10's lowest, or failing that HSE06's. Each of these three functionals has its own lattice, which is held. Forces were brought under 0.025 eV/Å. The charges from −2 to +2 were tried. The screened hybrid is a single point on HSE06's structure. It is r²SCAN with a share of exact exchange that follows the sheet's calculated screening, from 7% at short range to 100% at long range. Spin–orbit coupling is only in the values that name it, which are single points with any moment along the normal. Each listed charge's lowest state in the main cell was tested by our DFT code's search for lower electronic states. A charged cell is corrected to a lone defect by our own form of the dielectric-slab correction (after Komsa and others, Phys. Rev. X 4, 031044), with r²SCAN+rVV10's static polarisabilities and the far atoms' potentials. VASP 6.6.1 repeated r²SCAN+rVV10's structures as single points.", "lab_check_and_known_error": "This kind missed its lab check for levels, sites and ionisation energies, and passed it for the type of doping. The levels were measured by tunnelling in Mo and W dichalcogenides on substrates, while these sheets are free, and are themselves uncertain by 0.1 to 0.35 eV. With spin–orbit shifts added, HSE06's one-electron levels missed 21 measured depths by 0.30 eV on average (14% of the gap, against a mark of 10%), mostly by being shallower, and ordered 87% of clearly different pairs rightly. Its charge transition levels missed 12 by 0.29 eV (15%), the screened hybrid's by 0.27 (14%), and both ordered only 55% rightly. HSE06 had the measured type of doping in 24 of 26 cases, and the site, shape or spin in 10 of 14, some of them measured on thicker crystals, and two hosts' ionisation energies missed by 3% on average. Before doubtful measurements were set aside those were 25 of 29, 10 of 15 and, for three hosts, 6%. No formation energy was checked against a measurement. In r²SCAN+rVV10, and mostly in Mo and W dichalcogenides, a cell about twice as large moved formation energies and levels by 0.02 eV on average (under 1% of the mean energy or gap), though a shallow carrier's can move by 0.2. In that functional VASP repeated 49 formation energies to 0.02 eV on average (0.7% of their mean size), and 99 levels to under 0.01 eV (0.3% of the gap). In 59 cases from across this kind, a search with three times the starts found an HSE06 state that was over 0.1 eV lower (4% of a typical gap) at 10 of 195 charges, by up to 0.85 eV, though at none in a Mo or W dichalcogenide.", "definitions": "A defect counts as named while its guests stay near their sites and no other atom leaves its own by most of a bond. Other defects of the same atoms, such as swaps, weren't searched in full. Charge transition levels are thermodynamic, between the lowest shapes and spins found at each charge, and include the weakly screened energy of charging a sheet in vacuum. Of the band gaps, only the screened hybrid's and G₀W₀'s have that energy too, so a level just beyond another method's edge (a negative depth) can be inside a free sheet's gap. The screened hybrid's depths can be a few tenths of an eV too large, as its gap is mostly wider than G₀W₀'s and lacks spin–orbit coupling. A substrate or a dielectric would narrow the gap, and make donors and acceptors shallower. A carrier spreads over the cell if its mean weight on the outer half of the atoms is over 60% of that on all. A charge that is only such a carrier isn't counted, and a method that doesn't hold a charge has no value for its levels. A defect that is positive at mid-gap acts as a donor, and one that is negative as an acceptor, while a neutral one may still be a deep trap. There two charges are given where a level lies within 0.1 eV, and a neutral defect's spread carrier counts as given up. The screening length is 2π times the in-plane polarisability. One-electron levels are Kohn–Sham eigenvalues above that method's valence band, aligned by the far atoms with no charge correction. They're among the ten bands on either side of the last filled one, less those that spread over the cell. Without spin or spin–orbit coupling each holds two electrons. HSE06's solid reservoirs have r²SCAN+rVV10's cells, which are scaled to its own minimum unless they hold layers, chains or molecules. In a limit that is rich in one of the host's elements, the monolayer sets the other's, and no further compound is considered. A method in which the monolayer is unstable against its elements has no such limits. Heights count from the bent sheet, and nearest atoms are in Å from the defect's middle, with z along the normal. Moments are Hirshfeld's. A small v is a vacancy.", "notes": ["HSE06 suits metals poorly, so its formation energies that rest on metallic Pd are less sure, though the levels don't rest on that. In HSE06, r²SCAN+rVV10 and rev-vdW-DF2 that metal has a cohesion of about 3.0, 4.4 and 4.0 eV an atom.", "W_Pd–H_ad(0) is counted, in r²SCAN+rVV10 and the runs that start from it, with a net spin of 1 μB and another shape. There: One Se lies 1.06 Å outwards and 0.45 Å sideways from a site of Se, with 1 W at 2.33 Å and 1 Pd at 2.46 Å. From it, that site's other neighbours are 1 Se at 3.48 Å. One W lies 0.33 Å along the normal and 1.02 Å sideways from a site of Pd, with 5 Se at 2.33 (×2), 2.44, 2.72 and 2.92 Å and 1 Pd at 3.15 Å. One H lies 0.27 Å beyond the sheet's outer plane of atoms, leaning from its nearest atom, with 1 Se at 1.49 Å. The two sites are 2.44 Å apart. Of the host's atoms, these have drawn apart: Se–Se from 2.39 to 3.86 Å. The sheet bends by 0.6 Å across the cell. The W and the H are 3.29 Å apart.", "W_Pd–H_ad(-1) is counted, in r²SCAN+rVV10 and the runs that start from it, with a net spin of 0 μB and another shape. There: One Se lies 1.10 Å outwards and 0.52 Å sideways from a site of Se, with 1 W at 2.34 Å and 1 Pd at 2.47 Å. From it, that site's other neighbours are 1 Se at 3.45 Å. One Se lies 1.21 Å outwards and 0.24 Å sideways from a site of Se, with 1 W at 2.32 Å and 1 Pd at 2.51 Å. From it, that site's other neighbours are 1 Se at 4.01 Å. One W lies 0.51 Å along the normal and 0.99 Å sideways from a site of Pd, with 5 Se at 2.32, 2.34, 2.41 and 2.81 (×2) Å and 1 Pd at 3.08 Å. One H lies 1.55 Å inwards and 0.76 Å sideways from a site of Se, with 1 Se at 1.50 Å. The sheet bends by 0.7 Å across the cell. The W and the H are 3.24 Å apart.", "In r²SCAN+rVV10 the level to the charge +2 lies well inside the valence band, and isn't listed.", "In HSE06 the level to the charge -2 lies well inside the conduction band, and isn't listed."], "host_values": {"lattice_constants_Å": {"HSE06": [5.681, 5.846], "r²SCAN+rVV10": [5.642, 5.846], "rev-vdW-DF2": [5.678, 5.882]}, "bonds_in_HSE06_Å": {"Se–Se": [2.37], "Pd–Se": [2.43, 2.44]}, "band_gap_eV": {"HSE06": 2.21, "screened hybrid": 2.8, "r²SCAN+rVV10": 1.61, "rev-vdW-DF2": 1.39, "r²SCAN+rVV10 with spin–orbit coupling": 1.6, "G₀W₀ from r²SCAN, on HSE06's structure": 2.54}, "valence_band_from_the_vacuum_eV": {"HSE06": -5.97, "screened hybrid": -6.3, "r²SCAN+rVV10": -5.61, "rev-vdW-DF2": -5.6, "r²SCAN+rVV10 with spin–orbit coupling": -5.61}, "static_screening_length_in_r²SCAN+rVV10_Å": 28.5, "formation_energy_eV_per_formula_unit": {"HSE06": -1.3, "r²SCAN+rVV10": -0.51, "rev-vdW-DF2": -0.38}}, "formation_energy_when_neutral_eV": {"caution": "Some of these results are doubtful; see the notes after them.", "from bcc W, H₂ gas and fcc Pd": {"HSE06": 2.94, "r²SCAN+rVV10": 2.34, "rev-vdW-DF2": 2.32, "r²SCAN+rVV10 in VASP": 2.32}, "on the two limits": "They are lower bounds, since a guest's own compounds with the host's elements may form first, which can raise them by several eV.", "Se-rich, with W from bcc W and H from H₂ gas": {"HSE06": 1.64, "r²SCAN+rVV10": 1.83, "rev-vdW-DF2": 1.94}, "Pd-rich, with W from bcc W and H from H₂ gas": {"HSE06": 2.94, "r²SCAN+rVV10": 2.34, "rev-vdW-DF2": 2.32}, "notes_on_the_results": {"caution": ["At the charge 0, r²SCAN+rVV10 has another shape or spin than HSE06, and rev-vdW-DF2 starts from that."]}}, "energy_to_part_it_into_its_two_neutral_defects_eV": {"HSE06": 1.38, "r²SCAN+rVV10": 1.11, "rev-vdW-DF2": 0.98}, "charge_with_the_Fermi_level_at_mid_gap": {"HSE06": "0", "screened hybrid": "0", "r²SCAN+rVV10": "0", "rev-vdW-DF2": "0"}, "charges_stable_within_the_gap": {"HSE06": [1, 0, -1], "screened hybrid": [1, 0, -1]}, "charge_transition_levels": [{"transition": "(+1/0)", "caution": "Some of these results are doubtful; see the notes after them.", "from_the_vacuum_eV": {"HSE06": -5.42, "screened hybrid": -5.4, "r²SCAN+rVV10": -5.53, "rev-vdW-DF2": -5.51, "r²SCAN+rVV10 with spin–orbit coupling": -5.53, "r²SCAN+rVV10 in VASP": -5.55}, "above_the_valence_band_eV": {"HSE06": 0.55, "screened hybrid": 0.9, "r²SCAN+rVV10": 0.08, "rev-vdW-DF2": 0.08, "r²SCAN+rVV10 with spin–orbit coupling": 0.07}, "below_the_conduction_band_eV": {"HSE06": 1.66, "screened hybrid": 1.9, "r²SCAN+rVV10": 1.53, "rev-vdW-DF2": 1.31, "r²SCAN+rVV10 with spin–orbit coupling": 1.53}, "notes_on_the_results": {"caution": ["At the charge 0, r²SCAN+rVV10 has another shape or spin than HSE06, and rev-vdW-DF2 starts from that. At the charge +1 the same atoms were 0.2 eV lower as another defect, in r²SCAN+rVV10's rough search, which isn't counted."]}}, {"transition": "(0/-1)", "from_the_vacuum_eV": {"HSE06": -4.03, "screened hybrid": -4.16, "r²SCAN+rVV10": -4.06, "rev-vdW-DF2": -4.27, "r²SCAN+rVV10 with spin–orbit coupling": -4.06, "r²SCAN+rVV10 in VASP": -4.06}, "above_the_valence_band_eV": {"HSE06": 1.95, "screened hybrid": 2.13, "r²SCAN+rVV10": 1.56, "rev-vdW-DF2": 1.33, "r²SCAN+rVV10 with spin–orbit coupling": 1.55}, "below_the_conduction_band_eV": {"HSE06": 0.26, "screened hybrid": 0.67, "r²SCAN+rVV10": 0.05, "rev-vdW-DF2": 0.07, "r²SCAN+rVV10 with spin–orbit coupling": 0.06}, "notes_on_the_results": {"caution": ["At the charge 0, r²SCAN+rVV10 has another shape or spin than HSE06, and rev-vdW-DF2 starts from that. At the charge -1, r²SCAN+rVV10 has another shape or spin than HSE06, and rev-vdW-DF2 starts from that."]}}], "agreement_of_the_methods": "HSE06, r²SCAN+rVV10 and rev-vdW-DF2 agree on the sign of the formation energy from the elements, and span 0.62 eV, or 21% of the largest. HSE06, screened hybrid, r²SCAN+rVV10 and rev-vdW-DF2 agree on its charge at mid-gap. From the vacuum, the 4 functionals' (+1/0) levels span 0.13 eV, or 6% of HSE06's gap. From the vacuum, the 4 functionals' (0/-1) levels span 0.24 eV, or 11% of HSE06's gap.", "states": [{"charge": 1, "method": "HSE06", "net_spin_μB": 0, "structure": "One W lies 0.63 Å along the normal and 0.16 Å sideways from a site of Pd, with 1 H at 1.69 Å and 4 Se at 2.34, 2.38, 2.50 and 2.54 Å. One H lies 2.30 Å along the normal and 0.38 Å sideways from a site of Pd, with 1 W at 1.69 Å. The sheet bends by 0.2 Å across the cell. The W and the H are 1.69 Å apart.", "Bader_charges_e": ["W +1.36", "H -0.31"], "one_electron_levels_in_the_gap_eV": {"HSE06": ["1.60: empty, 44% on Se, 32% on W, 15% on Pd, 9% on H", "1.65: empty, 40% on Se, 33% on W, 17% on Pd, 9% on H", "1.83: empty, 54% on Se, 27% on Pd, 14% on W", "2.07: empty, 58% on Se, 37% on Pd"], "r²SCAN+rVV10 with spin–orbit coupling": ["0.95 (×2): empty", "1.15 (×2): empty", "1.30 (×2): empty", "1.45 (×2): empty", "1.58 (×2): empty"]}, "charge_correction_eV": 0.67, "nearest_atoms": ["W -0.11 0.01 0.57", "H 0.11 -0.01 2.25", "Se -2.37 -0.73 0.46", "Se -0.93 2.19 0.30", "Se 0.39 -2.19 -0.52", "Se 2.00 0.63 -0.70", "Se 3.21 -0.70 0.85", "Se -3.82 0.72 -0.80"], "next_states_found": [{"higher_by_eV": {"HSE06": 0.17}, "net_spin_μB": 2, "structure": "One W lies 0.44 Å along the normal and 0.42 Å sideways from a site of Pd, with 1 H at 1.69 Å and 5 Se at 2.47, 2.54, 2.58 (×2) and 2.84 Å. One H lies 1.94 Å along the normal and 0.96 Å sideways from a site of Pd, with 1 W at 1.69 Å. The sheet bends by 0.3 Å across the cell. The W and the H are 1.69 Å apart."}]}, {"charge": 0, "method": "HSE06", "net_spin_μB": 3, "structure": "One W lies 0.21 Å along the normal from a site of Pd, with 1 H at 1.67 Å and 4 Se at 2.55 (×3) and 2.57 Å. One H lies 1.74 Å along the normal and 0.73 Å sideways from a site of Pd, with 1 W at 1.67 Å. The sheet bends by 0.2 Å across the cell. The W and the H are 1.67 Å apart.", "largest_moments_μB": ["W 2.28", "Se 0.07", "Se 0.06", "Se 0.05", "Se 0.05", "Se 0.05"], "Bader_charges_e": ["W +1.26", "H -0.29"], "one_electron_levels_in_the_gap_eV": {"HSE06": ["0.23: up, filled, 46% on Se, 37% on W, 13% on Pd", "0.33: up, filled, 43% on Se, 38% on W, 13% on Pd, 6% on H", "1.80: down, empty, 54% on Se, 24% on Pd, 20% on W", "2.14: down, empty, 54% on Se, 37% on Pd, 7% on W"], "r²SCAN+rVV10 with spin–orbit coupling": ["0.05 (×2): filled", "0.58: filled", "1.12: empty", "1.17: empty", "1.29: empty", "1.38: empty", "1.45: empty"]}, "nearest_atoms": ["W -0.31 0.20 0.36", "H 0.31 -0.20 1.86", "Se 0.29 -2.07 -0.65", "Se 1.93 0.92 -0.68", "Se -0.93 2.55 1.09", "Se -2.63 -0.54 1.12", "Se 3.23 -0.51 0.71", "Se -3.73 0.88 -0.45", "Se -0.91 -3.47 0.85", "Se 0.29 3.81 -0.53"], "next_states_found": [{"higher_by_eV": {"HSE06": 0.05}, "net_spin_μB": 1, "structure": "One W lies 0.58 Å along the normal and 0.06 Å sideways from a site of Pd, with 1 H at 1.69 Å and 4 Se at 2.34, 2.46 and 2.50 (×2) Å. One H lies 2.16 Å along the normal and 0.60 Å sideways from a site of Pd, with 1 W at 1.69 Å. The sheet bends by 0.4 Å across the cell. The W and the H are 1.69 Å apart."}, {"higher_by_eV": {"HSE06": 0.16}, "net_spin_μB": 1, "structure": "One Se lies 1.07 Å outwards and 0.48 Å sideways from a site of Se, with 1 W at 2.32 Å and 1 Pd at 2.46 Å. From it, that site's other neighbours are 1 Se at 3.47 Å. One W lies 0.32 Å along the normal and 1.04 Å sideways from a site of Pd, with 5 Se at 2.32, 2.34, 2.45, 2.73 and 2.98 Å and 1 Pd at 3.19 Å. One H lies 0.28 Å beyond the sheet's outer plane of atoms, leaning from its nearest atom, with 1 Se at 1.48 Å. The two sites are 2.44 Å apart. Of the host's atoms, these have drawn apart: Se–Se from 2.37 to 3.86 Å. The sheet bends by 0.5 Å across the cell. The W and the H are 3.30 Å apart."}]}, {"charge": -1, "method": "HSE06", "net_spin_μB": 2, "structure": "One W lies 0.39 Å along the normal from a site of Pd, with 1 H at 1.68 Å and 4 Se at 2.45, 2.48 (×2) and 2.50 Å. One H lies 1.90 Å along the normal and 0.76 Å sideways from a site of Pd, with 1 W at 1.68 Å. The sheet bends by 0.4 Å across the cell. The W and the H are 1.69 Å apart.", "largest_moments_μB": ["W 1.52", "Se 0.05"], "Bader_charges_e": ["W +1.19", "H -0.32"], "one_electron_levels_in_the_gap_eV": {"HSE06": ["0.04: up, filled, 71% on Se, 27% on Pd", "0.46: up, filled, 45% on W, 40% on Se, 9% on Pd, 6% on H", "0.87: up, filled, 41% on Se, 39% on W, 14% on Pd, 5% on H", "1.00: up, filled, 40% on W, 39% on Se, 13% on Pd, 8% on H", "0.06: down, filled, 72% on Se, 27% on Pd", "1.16: down, filled, 50% on Se, 31% on W, 17% on Pd", "2.17: down, empty, 55% on Se, 37% on Pd, 7% on W"], "r²SCAN+rVV10 with spin–orbit coupling": ["0.11 (×4): filled", "1.03 (×2): filled", "1.30 (×2): empty"]}, "charge_correction_eV": 0.66, "nearest_atoms": ["W -0.33 0.20 0.74", "H 0.33 -0.20 2.24", "Se 0.32 -1.97 -0.27", "Se 1.85 0.94 -0.24", "Se -1.04 2.49 1.25", "Se -2.63 -0.60 1.20", "Se 3.30 -0.53 0.99", "Se -3.78 0.87 -0.35", "Se 0.32 3.82 -0.28"], "next_states_found": [{"higher_by_eV": {"HSE06": 0.2}, "net_spin_μB": 2, "structure": "One Se lies 1.08 Å outwards and 0.48 Å sideways from a site of Se, with 1 W at 2.33 Å and 1 Pd at 2.46 Å. From it, that site's other neighbours are 1 Se at 3.49 Å. One W lies 0.35 Å along the normal and 1.06 Å sideways from a site of Pd, with 5 Se at 2.33 (×2), 2.44, 2.76 and 3.02 Å and 1 Pd at 3.01 Å. One H lies 0.16 Å beyond the sheet's outer plane of atoms, leaning from its nearest atom, with 1 Se at 1.49 Å. The two sites are 2.44 Å apart. Of the host's atoms, these have drawn apart: Se–Se from 2.37 to 3.94 Å. The sheet bends by 0.7 Å across the cell. The W and the H are 3.25 Å apart."}, {"higher_by_eV": {"HSE06": 0.24}, "net_spin_μB": 0, "structure": "One Se lies 1.06 Å outwards and 0.58 Å sideways from a site of Se, with 1 W at 2.33 Å and 1 Pd at 2.46 Å. From it, that site's other neighbours are 1 Se at 3.44 Å. One W lies 0.37 Å along the normal and 1.01 Å sideways from a site of Pd, with 5 Se at 2.33 (×2), 2.41, 2.83 and 2.88 Å and 1 Pd at 3.14 Å. One H lies 0.23 Å beyond the sheet's outer plane of atoms, leaning from its nearest atom, with 1 Se at 1.48 Å. The two sites are 2.44 Å apart. Of the host's atoms, these have drawn apart: Se–Se from 2.37 to 3.98 Å. The sheet bends by 0.7 Å across the cell. The W and the H are 3.23 Å apart."}]}], "lowest_neutral_shapes_of_the_search": [{"method": "r²SCAN+rVV10, roughly, in the small cell", "above_the_lowest_eV": 0.0, "net_spin_μB": 1, "structure": "One Se lies 1.05 Å outwards and 0.48 Å sideways from a site of Se, with 1 W at 2.33 Å and 1 Pd at 2.46 Å. From it, that site's other neighbours are 1 Se at 3.49 Å. One W lies 0.31 Å along the normal and 1.02 Å sideways from a site of Pd, with 5 Se at 2.33 (×2), 2.45, 2.74 and 2.92 Å and 1 Pd at 3.18 Å. One H lies 0.27 Å beyond the sheet's outer plane of atoms, leaning from its nearest atom, with 1 Se at 1.48 Å. The two sites are 2.45 Å apart. Of the host's atoms, these have drawn apart: Se–Se from 2.39 to 3.83 Å. The sheet bends by 0.4 Å across the cell. The W and the H are 3.27 Å apart."}, {"method": "r²SCAN+rVV10, roughly, in the small cell", "above_the_lowest_eV": 0.12, "net_spin_μB": 1, "structure": "One W lies 0.61 Å along the normal and 0.08 Å sideways from a site of Pd, with 1 H at 1.69 Å and 4 Se at 2.34, 2.46, 2.48 and 2.50 Å. One H lies 2.19 Å along the normal and 0.64 Å sideways from a site of Pd, with 1 W at 1.69 Å. The sheet bends by 0.3 Å across the cell. The W and the H are 1.69 Å apart."}, {"method": "r²SCAN+rVV10, roughly, in the small cell", "above_the_lowest_eV": 0.12, "net_spin_μB": 1, "structure": "One W lies 0.52 Å along the normal and 0.31 Å sideways from a site of Pd, with 1 H at 1.70 Å and 5 Se at 2.36, 2.50 (×2), 2.60 and 3.05 Å. One H lies 2.14 Å along the normal and 0.68 Å sideways from a site of Pd, with 1 W at 1.70 Å. The sheet bends by 0.2 Å across the cell. The W and the H are 1.70 Å apart."}, {"method": "r²SCAN+rVV10, roughly, in the small cell", "above_the_lowest_eV": 0.24, "net_spin_μB": 3, "structure": "One W lies 0.26 Å along the normal from a site of Pd, with 1 H at 1.67 Å and 4 Se at 2.53 (×2), 2.55 and 2.57 Å. One H lies 1.76 Å along the normal and 0.78 Å sideways from a site of Pd, with 1 W at 1.67 Å. The sheet bends by 0.2 Å across the cell. The W and the H are 1.67 Å apart."}], "run_times": ["r²SCAN+rVV10 single point in our DFT code (48 atoms): 26 s on 4 vCPUs (AMD EPYC).", "r²SCAN+rVV10 rough relaxations of the search, up to eight in turn, in our DFT code, 28 runs (49 atoms): 243 to 5,363 s each on 4 vCPUs (AMD EPYC 9755).", "relaxations with a learned potential, and not DFT (49 atoms): 4 s on one shared H100.", "r²SCAN+rVV10 single point in our DFT code, 6 runs (72 to 73 atoms): 35 to 235 s each on 16 vCPUs (AMD EPYC, AMD EPYC 9755, Intel Xeon 6975P-C).", "r²SCAN+rVV10 relaxation in our DFT code, 15 runs (73 atoms): 172 to 564 s each on 16 vCPUs (AMD EPYC 9755, Intel Xeon 6975P-C, Intel Xeon Platinum 8488C).", "HSE06 single point in our DFT code (72 atoms): 16 s on one H100.", "HSE06 relaxation in our DFT code, 19 runs (73 atoms): 19 to 63 s each on one H100.", "HSE06 search for a lower electronic state in our DFT code, 6 runs (73 atoms): 36 to 112 s each on one H100.", "r²SCAN+rVV10 search for a lower electronic state in our DFT code, 5 runs (73 atoms): 409 to 1,722 s each on 16 vCPUs (AMD EPYC 9755, Intel Xeon 6975P-C).", "screened hybrid single point in our DFT code (72 atoms): 30 s on one H200.", "screened hybrid single point with a search for a lower electronic state in our DFT code, 4 runs (73 atoms): 51 to 126 s each on one H100.", "rev-vdW-DF2 single point in our DFT code (72 atoms): 33 s on 16 vCPUs (AMD EPYC).", "rev-vdW-DF2 relaxation with a search for a lower electronic state in our DFT code, 4 runs (73 atoms): 171 to 515 s each on 16 vCPUs (AMD EPYC 9755).", "r²SCAN+rVV10 spin–orbit single point in our DFT code (72 atoms): 17 s on one H100.", "r²SCAN+rVV10 spin–orbit single point with a search for a lower electronic state in our DFT code, 4 runs (73 atoms): 20 to 35 s each on one H100."]}